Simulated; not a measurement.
{"formula": "FrYbCdTe3", "space_group": "Cmcm", "property": "Bader charges", "method": {"name": "r²SCAN+rVV10, with Bader's analysis of the density", "program": "our DFT code", "known_error": "In our tests on over 100 crystals, our DFT code's and VASP's mean charges of an element differed by 0.01 e in the median, and by about 0.3 e at most, in perchlorates, where our DFT code's match a calculation with all the electrons."}, "notes": ["Sites are numbered by element in the order of the structure's list, and are given only where an element's atoms differ by 0.05 e or more.", "A Bader charge is not an oxidation state: in a salt it's usually smaller, and in an alloy it also counts how the atoms share the space.", "Our own script averages the atoms' charges, and gives any maximum of the density on a bond between two like atoms of a non-metal or metalloid to those atoms.", "Electrons between the atoms, as in an electride, count as an atom's unless the density has a maximum there.", "The values leave out spin–orbit coupling.", "The remaining notes are on the crystal's structure and ground state.", "Nearly all the compounds of Fr from which the hull is built are copies of like elements' compounds, so a missing competing phase is likelier than usual.", "r²SCAN binds trivalent Yb too weakly, by about 0.6 eV for each Yb atom beyond its usual error, and divalent YbCl₂ by 0.4, in our tests against measurement. It also puts Yb's filled 4f levels too high, which narrows the gap of a compound of divalent Yb or closes it.", "r²SCAN+rVV10 can give a metal moments that are too large, or that the real one lacks, and can choose the wrong order."], "caution": "The crystal's structure or ground state is in some doubt; see the notes after the results.", "values": {"mean_charges_e": {"Fr": 0.79, "Yb": 1.63, "Cd": 0.48, "Te": -0.97}, "charges_of_unlike_sites_e": {"Te1": -0.92, "Te2": -0.99}, "mean_basin_volumes_Å3": {"Fr": 43.8, "Yb": 16.9, "Cd": 22.3, "Te": 47.1}}, "structure": {"cell": {"a": 4.473, "b": 17.136, "c": 11.713}, "sites": [["Fr", "4c", 0, 0.2519, 0.25], ["Yb", "4a", 0, 0, 0], ["Cd", "4c", 0, 0.541, 0.25], ["Te", "4c", 0, 0.9373, 0.25], ["Te", "8f", 0, 0.3784, 0.5432]], "relaxed_in": "r²SCAN+rVV10", "starting_structure": "a guess, made by putting other elements into another crystal's structure, with its cell estimated from like compounds, by learned potentials and a fit to DFT's volumes"}, "ground_state": {"method": "r²SCAN+rVV10", "program": "our DFT code", "energy_above_hull_meV_per_atom": 16, "magnetic_order": "antiferromagnetic"}, "notes_on_the_results": {"notes": ["The remaining notes are on the crystal's structure and ground state.", "With an open 4f shell on Yb, the crystal may really have a gap: in our tests r²SCAN left none in NaYbS₂, to which HSE06 gave 2.2 eV.", "Spin–orbit coupling takes the ground state's density of states at the Fermi level from 0.67 to 0.80 per eV per atom."]}, "run_times": {"this_property": ["Our DFT code, r²SCAN+rVV10 single point with Bader charges (24 atoms, 160 k-points, spin-polarised): 20 min on 16 vCPUs (Intel Xeon)."]}}